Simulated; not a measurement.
{"step": "CH3N(C)CH2CO* → CH3N(C)CH2* + CO*", "face": "Ni(111)", "about": "Part of a network of reactions for the thermal atomic layer deposition of Ni on itself. The slab was cut from the crystal at rev-vdW-DF2's lattice (a = 3.497 Å), and is 6.1 Å thick, with its lowest 50% of atoms held. It's a magnet in rev-vdW-DF2, with up to 0.7 μB on an atom, and the learned potentials that proposed its structures take no spin. In rev-vdW-DF2's tests of this slab with Cl, CO and an adatom, a finer k-mesh than the energies' moved an energy of adsorption by up to 0.01 eV (0.8%), a wider cell (where the site was the same) by 0.007 eV (0.4%), and more held layers by 0.01 eV (0.6%), where the percentages are of those energies' mean size. r²SCAN+rVV10 makes the clean slab a stronger magnet than rev-vdW-DF2 does (0.81 μB an atom against 0.65), and can stand apart on it: counted from CH₄ and H₂, it puts a C atom 0.48 eV higher, against at most 0.13 on the pure metals without spin.", "method": "Plane-wave PAW DFT in our DFT code. rev-vdW-DF2 made the structures and vibrations, from starts that learned potentials proposed, and r²SCAN+rVV10, optB88-vdW and RPBE are single points on those structures. optB88-vdW is close kin to rev-vdW-DF2, so their agreement shows little, and RPBE has no dispersion, so it binds large fragments too weakly. A star marks what is adsorbed. Each fragment is alone in its cell on a clean face, where a film that grows is crowded and rough. Energies are electronic, with no zero-point energy unless they say so. The slab is Ni64, with its lowest 32 atoms held, in a cell of 0.85 nm² by 22.5 Å, with a dipole correction. Its k-mesh is 2×2 shifted for structures and 3×3 shifted for energies, which are extrapolated from a Gaussian smearing of 0.2 eV. Each energy had a search for lower electronic states. rev-vdW-DF2's also tested for a magnet, and the other methods have spin only where it found one. Wavenumbers are with the slab held still, so by the reduced mass the stretch of a bond to one of its atoms is too low, by up to about half where that atom is much the lighter. Reactants and products are each at their lowest found, and apart, from runs that aren't among those timed here. Atoms count as bonded within 1.22 times the sum of their covalent radii plus 0.1 Å, and hollows of different stacking aren't told apart.", "search": "The learned potential PET-MAD began 18 scans and 40 guesses with the bonds half made, and refined the lowest, which it also tried at 24 other places. Another learned potential climbed from 32 copies of the lowest tops. DFT tried 4 of the lowest paths, and a lower one may exist. Moves between sites and conformers are taken to be faster than the step. One calculator jumped between all these structures, which is the likely cause of any warning on its trajectory's energy.", "known_errors": ["Against 15 barriers of small molecules on Ru, Rh, Ir and NiAl, derived from measurements (three are those of functionals that match molecular beams, one of them RPBE), the mean absolute error was 0.41 eV (46% of the mean size) in rev-vdW-DF2, 0.50 (55%) in r²SCAN+rVV10, 0.35 (39%) in optB88-vdW and 0.16 (18%) in RPBE. On average rev-vdW-DF2 put the 7 from the gas 0.56 eV (77%) too low, the 5 splittings on the surface 0.29 eV (31%) too low and the 3 recombinations 0.28 eV (22%) too high. In rev-vdW-DF2, 29 differences between them of over 0.2 eV (0.87 on average) were 58% off, and 86% had the right sign. So rev-vdW-DF2 missed our pass mark (0.2 eV and 25%, with differences under 50% off and 85% right in sign). RPBE met it. Trends between faces are barely tested. No measured case had a halogen, a precursor or a large ligand, or was on Mo or a silicide.", "A random 162 steps were searched again on PET-MAD alone, about three times as hard and from another seed. In rev-vdW-DF2 its top was over 0.1 eV lower (about 14% of a typical barrier) in 24, and that much higher in 11. Only 10 of the lower ones were converged saddles that lead to the products, and those were at most 0.5 eV lower.", "As a test of the program alone, VASP made r²SCAN+rVV10 single points on the same structures for 1099 steps of smaller fragments without spin. Its barriers differed from our DFT code's by a mean 0.004 eV (0.6% of their mean size), and by at most 0.03."], "outcome": "The top is a saddle that was converged on DFT's forces, with a negative curvature along its mode. DFT relaxations from its two sides gave the structures before and after it. Those could stop at 0.05 eV/Å, so either may be a shelf and no true minimum.", "top_above_the_reactants_eV": {"rev-vdW-DF2": 0.68, "r²SCAN+rVV10": 0.86, "optB88-vdW": 0.6, "RPBE": 0.47, "range": "0.39 eV, 60% of their mean size (0.26 eV without RPBE)"}, "reaction_energy_eV": {"rev-vdW-DF2": -0.4, "r²SCAN+rVV10": -0.27, "optB88-vdW": -0.4, "RPBE": -0.41, "range": "0.14 eV, 38% of their mean size (0.13 eV without RPBE)", "signs": "agree"}, "rates": {"about": "By transition-state theory, at kT/h over the highest in free energy of the top and the two sides, with no tunnelling, diffusion or count of equivalent paths. Where two fragments meet, a constant is per site, and is to be multiplied by both coverages. The adsorbate's atoms vibrate harmonically on a rigid slab, with imaginary modes and those under 50 cm⁻¹ raised to that, which understates the entropy of what is loosely bound.", "°C": [200, 300, 400], "forward": {"rev-vdW-DF2_zero_point_change_to_the_top_eV": -0.06, "rev-vdW-DF2_prefactor_over_the_top_at_300_°C_per_s": "4.5e+13", "log10_rate_constant_per_s": {"rev-vdW-DF2": [6.9, 8.2, 9.0], "r²SCAN+rVV10": [5.0, 6.6, 7.7], "optB88-vdW": [7.8, 8.9, 9.7], "RPBE": [9.1, 10.0, 10.6], "range": [4.1, 3.4, 2.9], "range_without_RPBE": [2.8, 2.3, 2.0]}}, "backward": {"rev-vdW-DF2_zero_point_change_to_the_top_eV": 0.01, "rev-vdW-DF2_prefactor_over_the_top_at_300_°C_per_s": "2.2e+13", "log10_rate_constant_per_s": {"rev-vdW-DF2": [1.7, 3.8, 5.2], "r²SCAN+rVV10": [1.2, 3.3, 4.8], "optB88-vdW": [2.6, 4.5, 5.8], "RPBE": [3.8, 5.5, 6.7], "range": [2.6, 2.2, 1.9], "range_without_RPBE": [1.4, 1.2, 1.0]}}}, "in_rev-vdW-DF2": {"apart": {"CH3N(C)CH2CO*": "C to 3 Ni; C to 2 Ni; O to 1 Ni", "CH3N(C)CH2*": "C to 3 Ni; N to 1 Ni; C to 1 Ni", "CO*": "C to 3 Ni"}, "along_the_path": {"before": {"eV_against_the_top_on_the_structures_mesh": -0.53, "parting_C7–C10_Å": 1.58, "bonded": "C to 3 Ni; C to 1 Ni"}, "top": {"eV_against_the_top_on_the_structures_mesh": 0.0, "parting_C7–C10_Å": 2.28, "bonded": "C to 3 Ni; C to 1 Ni"}, "after": {"eV_against_the_top_on_the_structures_mesh": -0.93, "parting_C7–C10_Å": 4.15, "bonded": "C to 3 Ni (×2)"}}, "at_the_top": {"bonds_to_the_slab_Å": {"C1–Ni(s)": [1.85, 1.85, 1.88], "C10–Ni(s)": [1.81]}, "own_bonds_Å": {"C1–N2": 1.38, "N2–C3": 1.48, "N2–C7": 1.35, "C10–O11": 1.17}, "bader_charge_e": -0.38, "bader_charges_e": {"C1": -0.01, "N2": -1.15, "C3": 0.31, "C7": 0.44, "C10": 0.86, "O11": -1.12}, "work_function_eV": {"clean": 5.33, "with_it": 4.22}, "d_band_centre_of_the_bonded_atoms_when_clean_eV": -1.46, "moment_of_the_cell_μB": {"clean": 41.45, "with_it": 39.33}, "largest_move_of_a_slab_atom_Å": 0.24, "wavenumbers_cm-1": "373i 39 87 101 107 123 242 258 284 336 364 392 501 507 622 660 825 896 1062 1078 1090 1272 1320 1387 1426 1435 1449 1841 2948 3026 3038 3057 3163", "structure_Å": "C1 0.00 0.00 1.21; N2 -0.24 -0.25 2.54; C3 0.75 -1.03 3.31; H4 1.75 -0.80 2.91; H5 0.55 -2.11 3.19; H6 0.69 -0.74 4.36; C7 -1.49 -0.11 3.03; H8 -2.12 0.65 2.57; H9 -1.66 -0.42 4.06; C10 -2.71 -1.73 2.00; O11 -3.23 -2.34 2.86; Ni(s) 0.08 -1.44 0.01; Ni(s) -1.19 0.76 0.01; Ni(s) 1.31 0.73 0.12; Ni(s) -2.45 -1.44 0.24"}}, "run_times": ["a search for a fragment's poses with the learned potential PET-MAD (75 atoms): 587 s on 16 vCPUs (AMD EPYC).", "a search for a step's saddles with the learned potential PET-MAD (75 atoms): 1,908 s on 16 vCPUs (Intel Xeon).", "rev-vdW-DF2 search for a saddle and its ends in our DFT code, with the learned potential PET-MAD choosing the steps, 2 runs (75 atoms): 972 to 1,028 s each on 16 vCPUs (AMD EPYC, Intel Xeon).", "rev-vdW-DF2 relaxation of a slab in our DFT code (64 atoms): 78 s on 16 vCPUs (AMD EPYC).", "rev-vdW-DF2 single point on a slab in our DFT code, with a search for lower electronic states, 3 runs (64 to 75 atoms): 145 to 409 s each on 16 vCPUs (AMD EPYC, Intel Xeon).", "r²SCAN+rVV10 single point on a slab in our DFT code, with a search for lower electronic states, 2 runs (64 to 75 atoms): 493 to 550 s each on 16 vCPUs (AMD EPYC, Intel Xeon).", "optB88-vdW single point on a slab in our DFT code, with a search for lower electronic states, 2 runs (64 to 75 atoms): 158 to 205 s each on 16 vCPUs (AMD EPYC).", "RPBE single point on a slab in our DFT code, with a search for lower electronic states, 2 runs (64 to 75 atoms): 186 to 316 s each on 16 vCPUs (Intel Xeon).", "searches for saddles and their ends with a learned potential, and not DFT (75 atoms): 9 s on one shared H100.", "rev-vdW-DF2 force constants of an adsorbate by finite differences in our DFT code, 2 runs (75 atoms): 744 to 803 s each on 16 vCPUs (AMD EPYC)."]}